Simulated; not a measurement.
{"formula": "CaAu10Zn2", "space_group": "Fmmm", "property": "relaxed structure and formation energy", "method": {"name": "r²SCAN", "program": "dft", "known_error": "On alloys and other crystals with few anions or none in our tests, it missed measured formation enthalpies by 0.05 eV per atom and volumes by 1.5% on average. Its competing phases and elements may have used any of our builds. Put on one zero, their energies agreed within 0.13 meV per atom in nine of ten, but about one magnetic run in fifty ended in another state."}, "notes": ["A learned potential took the relaxation's first steps, and DFT finished it. No distortion of lower symmetry was looked for, except any that an order of spins or orbitals brings, so the crystal may be unstable against one.", "The values with spin–orbit coupling rest on a further run, with no atom moved. All the others leave it out.", "The hull is built from a list of measured and predicted phases of these elements, in the same method. Most of those were relaxed by a learned potential and then loosely by DFT, which in a few left the potential's cell as it was.", "In our tests the cohesive energies of 22 transition metals missed by 0.4 eV per atom on average, and a compound carries its elements' errors in proportion.", "The states at the Fermi level are averaged over about 0.1 eV.", "A label such as Au1 counts that element's sites, in the structure's order.", "The formation energy is relative to fcc Ca, fcc Au and hcp Zn.", "Our list of phases has no other structure of this formula, so none was compared."], "structure": {"cell": {"a": 5.482, "b": 13.308, "c": 13.083}, "sites": [["Ca", "4a", 0, 0, 0], ["Au", "8e", 0.25, 0.25, 0], ["Au", "16m", 0, 0.1046, 0.3881], ["Au", "16m", 0, 0.1622, 0.1757], ["Zn", "8d", 0.25, 0, 0.25]], "relaxed_in": "r²SCAN", "before_relaxation": {"source": "a calculated one from the Alexandria database", "space_group": "Fmmm", "cell": {"a": 5.562, "b": 13.308, "c": 13.327}, "sites": [["Ca", "4a", 0, 0, 0], ["Au", "8e", 0.25, 0.25, 0], ["Au", "16m", 0, 0.1053, 0.3874], ["Au", "16m", 0, 0.1637, 0.1753], ["Zn", "8d", 0.25, 0, 0.25]]}}, "values": {"formation_energy_eV_per_atom": -0.274, "energy_above_hull_meV_per_atom": 22, "cohesive_energy_eV_per_atom": 3.29, "band_gap_eV": 0.0, "states_at_fermi_level_per_eV_per_atom": 0.27, "unenhanced_sommerfeld_coefficient_mJ_per_K2_per_mol_of_atoms": 0.63, "density_g_per_cm3": 14.9, "volume_Å3_per_atom": 18.35, "magnetic_order": "none", "formation_energy_with_spin_orbit_eV_per_atom": -0.274, "band_gap_with_spin_orbit_eV": 0.0, "states_at_fermi_level_with_spin_orbit_per_eV_per_atom": 0.28, "dimensions_of_bonding": 3, "is_polar": false, "nearest_neighbours_Å": {"Au–Zn": 2.66, "Au–Au": 2.74, "Ca–Au": 3.15}, "neighbours": {"Ca": "16 Au (4 at 3.15, 8 at 3.40 and 4 at 3.60 Å) and 4 Zn at 3.55 Å", "Au1": "10 Au (2 at 2.74, 4 at 2.79 and 4 at 2.92 Å) and 2 Ca at 3.60 Å [icosahedron]", "Au2": "2 Zn at 2.66 Å, 8 Au at 2.78 to 3.21 Å and 2 Ca at 3.40 Å [distorted icosahedron]", "Au3": "2 Zn at 2.74 Å, 9 Au at 2.88 to 3.36 Å and 1 Ca at 3.15 Å", "Zn": "8 Au (4 at 2.66 and 4 at 2.74 Å), 2 Zn at 2.74 Å and 2 Ca at 3.55 Å [icosahedron]"}, "lowest_mixture_of_other_formulas": [{"formula": "Au3Zn", "space_group": "Cmce", "share_of_atoms": 0.462, "formation_energy_eV_per_atom": -0.149, "structure_is_from": "the Materials Project"}, {"formula": "CaAu6", "space_group": "C2/c", "share_of_atoms": 0.359, "formation_energy_eV_per_atom": -0.388, "structure_is_from": "OQMD"}, {"formula": "Ca2Au9Zn3", "space_group": "C2/c", "share_of_atoms": 0.179, "formation_energy_eV_per_atom": -0.488, "structure_is_from": "Alexandria"}], "energy_above_that_mixture_meV_per_atom": 22}, "notes_on_the_results": {"notes": ["The relaxed crystal is itself among the listed phases, one from Alexandria.", "No lower state came from starting with parallel spins."]}, "run_times": {"relaxation_and_ground_state": ["The learned potential PET-MAD, first guess at the structure, which DFT may not use (13 atoms): 13 s on 4 vCPUs (Intel Xeon).", "r²SCAN single point, 2 runs (13 atoms): 16 s (160 k-points, light settings) and 22 s (45 k-points, spin-polarised) on 4 vCPUs (AMD EPYC).", "r²SCAN single point, 3 runs (13 atoms): from 9 s (160 k-points, spin-polarised, light settings) to 12 s (384 k-points) on 16 vCPUs (AMD EPYC), summing to 31 s.", "r²SCAN relaxation (13 atoms, 160 k-points, 5 steps): 11 s on 16 vCPUs (AMD EPYC).", "r²SCAN single point with band energies (13 atoms, 180 k-points, bands at 160 k-points): 19 s on 16 vCPUs (AMD EPYC).", "r²SCAN single point with density of states (13 atoms, 162 k-points, 1,296-point k-mesh for the density of states): 21 s on 16 vCPUs (AMD EPYC).", "r²SCAN+SOC single point with density of states (13 atoms, 162 k-points, 1,296-point k-mesh for the density of states): 78 s on 16 vCPUs (AMD EPYC).", "Together these used 46 vCPU-minutes."]}}